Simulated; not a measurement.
{"reaction": "PH2Br → PH2 + Br", "what": "Loss of Br from bromophosphine as a radical, in the gas", "about": "Each species is calculated as one uncharged molecule in vacuum, in its lowest form found, whatever its form in a real solid, liquid or vapour. Molecules are chosen to fill series, and some have never been made.", "series": ["Loss of Br from MH2Br as a radical, in the gas", "Loss of X from PH2X as a radical, in the gas", "Loss of Br from PBrZ2 as a radical, in the gas"], "method": {"program": "The DFT code, in Gaussian basis sets, with all electrons and scalar relativity (X2C).", "structures": "Shapes, conformers and spins were searched with the learned potential OrbMol-v2. The lowest few of each spin were then relaxed in PBE0-D3(BJ), which also gave the harmonic vibrations. That used x2c-TZVPPall on C and H, and the energies' basis on other atoms.", "energies": "Single points on those structures, each with a search for lower electronic states, in x2c-TZVPPall (quadruple zeta from K on) with added diffuse functions, and with no counterpoise correction. Open shells are unrestricted, and so is a singlet where that lowers it. Each species has the spin that is lowest in ωB97M-V, which is the main method. ωB97M(2) is a double hybrid.", "CCSD(T)": "On restricted Hartree–Fock orbitals, in x2c-TZVPPall, plus MP2's change on going to x2c-QZVPPall with added diffuse functions. Hf to Hg instead have cc-pwCVTZ-PP and cc-pwCVQZ-PP, with core potentials. The valence is correlated, with any shells just under it, and the rest is frozen. It isn't extrapolated to a complete basis.", "thermal_terms": "An ideal gas at 1 bar, of rigid rotors with PBE0-D3(BJ)'s unscaled harmonic vibrations. The entropy of modes under about 100 cm⁻¹ is damped by Grimme's formula. Only one conformer counts, so entropies and free energies of floppy molecules are rough. All the methods share these terms, and the spin–orbit shift.", "charges_and_bond_orders": "Intrinsic charges and spin populations come from the DFT code's own form of intrinsic atomic orbitals, and bond orders are Wiberg–Mayer indices in similar orbitals.", "spin_orbit_coupling": "Only degenerate radicals' first-order lowering is counted, from their PBE0 orbitals, or for a free atom from the DFT code's built-in PBE atom."}, "check_against_measurements": "On 36 measured main-group bond enthalpies (nearly all to H, halogens or alkyls, and none of them to Ga or In), ωB97M-V is off by a mean of 10 kJ/mol (3.1%), and passes the marks that were set beforehand. Its changes between like molecules are 18% off, and 40 of the 40 clear ones have the right sign. The other methods' mean errors are PBE0-D3(BJ) 4.7% on 39, r²SCAN-D4 5.4% on 39, ωB97M(2) 3.3%, CCSD(T) 3.3% on 38. Cases that the two ωB97M functionals were probably fitted to don't count for those.", "check_of_the_search": "Of 139 random reactions that were searched again, with 2.5 times the effort and other random starts, 0 of 263 species and 2 of 32 saddles came out over 4 kJ/mol lower. The largest fall in a barrier was 41 kJ/mol (13%). The reaction enthalpies moved by a mean of 0.1 kJ/mol (0.04%). That leaves out 1 whose repeat hadn't ended.", "products_less_reactants": {"enthalpy_at_298_K_kJ_per_mol": {"ωB97M-V": 265.7, "PBE0-D3(BJ)": 269.1, "r²SCAN-D4": 264.1, "ωB97M(2)": 269.9, "CCSD(T)": 262.1}, "agreement": "The 5 values agree on its sign. They span 8 kJ/mol, or 3% of ωB97M-V's.", "its_parts_kJ_per_mol": {"ωB97M-V electronic energy": 288.2, "spin–orbit shift": -15.4, "PBE0-D3(BJ) zero-point energy": -12.1, "heating to 298 K": 5.0}, "PBE0-D3(BJ)_entropy_at_298_K_J_per_mol_K": 120, "ωB97M-V_Gibbs_energy_at_1_bar_kJ_per_mol": {"298 K": 230, "500 K": 205, "700 K": 181}, "D3(BJ)_dispersion's_part_of_PBE0's_value_kJ_per_mol": 4.6}, "the_broken_bond_in_PBE0-D3(BJ)": {"ligand": "Br", "distances_Å": {"P–Br": 2.231}, "bond_order": 0.97, "relaxed_force_constant_N_per_m": 220, "ligand's_intrinsic_charge_e": -0.21, "ligand's_Bader_charge_e": -0.4, "electronic_energy_to_part_the_unrelaxed_fragments_kJ_per_mol": 291, "their_relaxation_afterwards_kJ_per_mol": {"the rest": 0, "the ligand": 0}}, "ceilings_on_the_rate": {"method": "A rough ceiling, as no path was searched: the equilibrium constant, times the rate at which the two products would rejoin if every collision of hard spheres 5 Å across did so, and at most kT/h. A barrier to rejoining, a change of spin or the need to line up makes the real rate lower, perhaps by powers of ten. It's the forward rate alone, in the high-pressure limit, so a small molecule at a reactor's pressure can be far slower, and a surface far faster. The rates aren't checked against measurements, and an error of 10 kJ/mol changes one 8-fold at 300 °C. The methods share their entropies, whose error can be tenfold too, and isn't in the spread.", "200 °C": {"log10_of_the_rate_per_s": {"ωB97M-V": -13.1, "PBE0-D3(BJ)": -13.5, "r²SCAN-D4": -13.0, "ωB97M(2)": -13.6, "CCSD(T)": -12.7}, "spread_across_methods_in_powers_of_ten": 0.9, "in_ωB97M-V": {"set_by": "the products' parting", "ΔH_kJ_per_mol": 267, "log10_of_the_prefactor_of_exp(−ΔH/RT)_per_s": 16.3}}, "300 °C": {"log10_of_the_rate_per_s": {"ωB97M-V": -8.0, "PBE0-D3(BJ)": -8.3, "r²SCAN-D4": -7.9, "ωB97M(2)": -8.4, "CCSD(T)": -7.7}, "spread_across_methods_in_powers_of_ten": 0.7, "in_ωB97M-V": {"set_by": "the products' parting", "ΔH_kJ_per_mol": 267, "log10_of_the_prefactor_of_exp(−ΔH/RT)_per_s": 16.3}}, "400 °C": {"log10_of_the_rate_per_s": {"ωB97M-V": -4.5, "PBE0-D3(BJ)": -4.7, "r²SCAN-D4": -4.3, "ωB97M(2)": -4.8, "CCSD(T)": -4.2}, "spread_across_methods_in_powers_of_ten": 0.6, "in_ωB97M-V": {"set_by": "the products' parting", "ΔH_kJ_per_mol": 267, "log10_of_the_prefactor_of_exp(−ΔH/RT)_per_s": 16.3}}}, "species": [{"species": "PH2Br", "name": "bromophosphine", "formula": "H2BrP", "spin": "singlet", "starts_relaxed": {"by the learned potential": 16, "by DFT, until clearly higher": 3}, "in_PBE0-D3(BJ)": {"bonds_to_the_centre": [{"ligand": "H", "count": 2, "distances_Å": {"P–H": 1.42}, "bond_order": 0.97, "relaxed_force_constant_N_per_m": 330, "ligand's_intrinsic_charge_e": 0.01}, {"ligand": "Br", "count": 1, "distances_Å": {"P–Br": 2.231}, "bond_order": 0.97, "relaxed_force_constant_N_per_m": 220, "ligand's_intrinsic_charge_e": -0.21}], "angles_degrees": {"Br–P–H": [96], "H–P–H": [92]}, "centre's_charge_e": {"intrinsic": 0.19, "Bader": 1.39}, "dipole_moment_D": 1.38, "highest_filled_level_eV": -7.57, "orbital_gap_eV": 6.04, "zero_point_energy_kJ_per_mol": 47.4, "entropy_at_298_K_J_per_mol_K": 268, "strongest_harmonic_infrared_bands_[cm⁻¹,km/mol]": [[406, 26], [815, 23], [1109, 13], [2394, 35], [2404, 36]], "atoms_Å": "P 0.000 0.000 0.000; H 1.221 -0.623 -0.372; H 0.651 1.236 0.256; Br -0.001 -0.714 2.114"}}, {"species": "PH2", "name": "phosphorus dihydride", "formula": "H2P", "spin": "doublet", "⟨S²⟩_in_ωB97M-V": 0.753, "starts_relaxed": {"by the learned potential": 8, "by DFT, until clearly higher": 3}, "in_PBE0-D3(BJ)": {"bonds_to_the_centre": [{"ligand": "H", "count": 2, "distances_Å": {"P–H": 1.423}, "bond_order": 1.0, "relaxed_force_constant_N_per_m": 329, "ligand's_intrinsic_charge_e": 0.01}], "angles_degrees": {"H–P–H": [91]}, "centre's_charge_e": {"intrinsic": -0.02, "Bader": 1.03}, "centre's_intrinsic_spin_population": 1.05, "dipole_moment_D": 0.58, "highest_filled_level_eV": -7.24, "orbital_gap_eV": 4.13, "zero_point_energy_kJ_per_mol": 35.3, "entropy_at_298_K_J_per_mol_K": 213, "strongest_harmonic_infrared_bands_[cm⁻¹,km/mol]": [[1116, 17], [2388, 48], [2398, 57]], "atoms_Å": "P 0.000 0.000 0.000; H -0.328 -0.285 1.355; H 1.155 -0.830 0.067"}}, {"species": "Br", "name": "bromine atom", "formula": "Br", "smiles": "[Br]", "spin": "doublet", "⟨S²⟩_in_ωB97M-V": 0.752}], "run_times": ["search over shapes, conformers and spins, with the learned potential OrbMol-v2, 2 runs (3 to 4 atoms): 6 to 12 s each on 4 vCPUs (AMD EPYC).", "PBE0-D3(BJ) relaxations and vibrations, in the DFT code, 3 runs (1 to 4 atoms): 7 to 58 s each on 4 vCPUs (AMD EPYC, Intel Xeon).", "single points in four functionals, with PBE0's charges and bond orders, in the DFT code, 3 runs (1 to 4 atoms): 11 to 33 s each on 4 vCPUs (AMD EPYC, Intel Xeon).", "CCSD(T) in a triple-zeta basis, and MP2 in a quadruple-zeta one, in the DFT code, 3 runs (1 to 4 atoms): 4 to 12 s each on 4 vCPUs (AMD EPYC).", "PBE0-D3(BJ) single points of the two unrelaxed fragments, in the DFT code (3 atoms): 7 s on 4 vCPUs (AMD EPYC)."]}